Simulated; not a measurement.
{"formula": "C18H14N2O3", "space_group": "P-1", "property": "relaxed structure and formation energy", "method": {"name": "r²SCAN+rVV10", "program": "dft", "known_error": "On molecular and organic crystals with hydrogen in our tests, none with a Hubbard U, it put 14 formation energies 0.1 eV per atom below their measured enthalpies, and made volumes 5% too small, on average. Its competing phases and elements may have used any of our builds. Put on one zero, their energies agreed within 0.13 meV per atom in nine of ten, but about one magnetic run in fifty ended in another state."}, "notes": ["The hull is built from a list of measured and predicted phases of these elements, in the same method. Most of those were relaxed by a learned potential and then loosely by DFT, which in a few left the potential's cell as it was.", "The formation energy leaves out zero-point energy, which matters with so much hydrogen, and in our tests those of compounds rich in N–H bonds lay 0.06 to 0.19 eV per atom below their measured enthalpies.", "The cohesive energy is relative to free atoms, and not to free molecules.", "An organic compound can lie far above the hull and still keep, since its bonds change only over high barriers.", "The groups are judged by their atoms' distances, and leave out bonds to metals.", "A label such as C1 counts that element's sites, in the structure's order.", "The formation energy is relative to graphite, H₂ molecules, O₂ molecules and N₂ molecules.", "Our list of phases has no other structure of this formula, so none was compared.", "In a crystal of molecules, the gap in r²SCAN+rVV10 was typically 35 to 45% narrower than by G₀W₀ in our tests."], "values": {"formation_energy_eV_per_atom": -0.12, "energy_above_hull_meV_per_atom": 240, "cohesive_energy_eV_per_atom": 5.24, "band_gap_eV": 2.67, "gap_is_direct": false, "least_direct_gap_eV": 2.71, "density_g_per_cm3": 1.51, "volume_Å3_per_atom": 9.11, "magnetic_order": "none", "covalent_groups_of_non_metals_per_formula_unit": {"C18H14N2O3": 1}, "dimensions_of_bonding": 0, "is_polar": false, "nearest_neighbours_Å": {"H–N": 1.02, "C–H": 1.08, "C–O": 1.23, "C–N": 1.28, "C–C": 1.36}, "neighbours": {"C1, C2, C8, C9, C13, C14, C15 and C18": "1 H at 1.08 to 1.09 Å and 2 C at 1.38 to 1.40 Å (C–C–C 118 to 121°)", "C3": "1 O at 1.23 Å, 1 N at 1.38 Å and 1 C at 1.48 Å", "C4, C5, C11 and C17": "3 C at 1.36 to 1.50 Å", "C6": "1 H at 1.08 Å, 1 O at 1.33 Å and 1 C at 1.36 Å (O–C–C 126°)", "C7": "3 H (2 at 1.09 and 1 at 1.10 Å) and 1 C at 1.50 Å", "C10": "1 H at 1.09 Å, 1 N at 1.28 Å and 1 C at 1.46 Å (N–C–C 118°)", "C12 and C16": "1 O at 1.24 to 1.37 Å and 2 C at 1.39 to 1.47 Å", "H1, H2, H3, H4, H6, H7, H8, H9, H10, H11, H12, H13 and H14": "1 C at 1.08 to 1.10 Å", "H5": "1 N at 1.02 Å, facing 1 O at 1.97 Å (N–H···O 158°)", "O1 and O3": "1 C at 1.23 to 1.24 Å", "O2": "2 C at 1.33 and 1.37 Å (119° apart)", "N1": "1 H at 1.02 Å, 1 N at 1.35 Å and 1 C at 1.38 Å (N–N–C 117°)", "N2": "1 C at 1.28 Å and 1 N at 1.35 Å (C–N–N 118°)"}, "lowest_mixture_of_other_formulas": [{"formula": "C", "share_of_atoms": 0.473}, {"formula": "NH3·H2O", "space_group": "Pbca", "share_of_atoms": 0.378, "formation_energy_eV_per_atom": -0.675}, {"formula": "H2O", "space_group": "R-3", "share_of_atoms": 0.081, "formation_energy_eV_per_atom": -1.067, "structure_is_from": "the Materials Project"}, {"formula": "CH4", "space_group": "I-43m", "share_of_atoms": 0.068, "formation_energy_eV_per_atom": -0.258, "structure_is_from": "the Materials Project"}], "energy_above_that_mixture_meV_per_atom": 240}, "structure": {"cell": {"a": 7.612, "b": 8.491, "c": 10.831, "alpha": 103.88, "beta": 94.31, "gamma": 94.51}, "sites": [["C", "2i", -0.0011, 0.4708, 0.2643], ["C", "2i", 0.0393, 0.6349, 0.3242], ["C", "2i", 0.0598, 0.1763, 0.2444], ["C", "2i", 0.0883, 0.3533, 0.3066], ["C", "2i", 0.1684, 0.686, 0.4278], ["C", "2i", 0.1872, 0.3666, 0.9857], ["C", "2i", 0.2094, 0.8631, 0.4923], ["C", "2i", 0.2187, 0.404, 0.4097], ["C", "2i", 0.2576, 0.5678, 0.4694], ["C", "2i", 0.2644, 0.091, 0.9672], ["C", "2i", 0.2972, 0.2657, 0.0247], ["C", "2i", 0.3365, 0.603, 0.1182], ["C", "2i", 0.3434, 0.7717, 0.1586], ["C", "2i", 0.4011, 0.2335, 0.6972], ["C", "2i", 0.4109, 0.4011, 0.7382], ["C", "2i", 0.4475, 0.3349, 0.1183], ["C", "2i", 0.4578, 0.5124, 0.1668], ["C", "2i", 0.4765, 0.8534, 0.2506], ["H", "2i", 0.0278, 0.2733, 0.7101], ["H", "2i", 0.0996, 0.5651, 0.8175], ["H", "2i", 0.075, 0.3218, 0.9153], ["H", "2i", 0.1215, 0.9001, 0.5675], ["H", "2i", 0.1957, 0.8059, 0.8375], ["H", "2i", 0.1917, 0.9388, 0.4246], ["H", "2i", 0.243, 0.8366, 0.1215], ["H", "2i", 0.2895, 0.3121, 0.4407], ["H", "2i", 0.2982, 0.169, 0.6239], ["H", "2i", 0.318, 0.4696, 0.6979], ["H", "2i", 0.3452, 0.8879, 0.5372], ["H", "2i", 0.3635, 0.0124, 0.9876], ["H", "2i", 0.3597, 0.6062, 0.5491], ["H", "2i", 0.4819, 0.985, 0.2818], ["O", "2i", 0.1687, 0.0832, 0.2624], ["O", "2i", 0.2021, 0.5283, 0.0273], ["O", "2i", 0.4407, 0.7483, 0.8468], ["N", "2i", 0.0941, 0.8775, 0.8349], ["N", "2i", 0.1214, 0.0382, 0.8932]], "relaxed_in": "r²SCAN+rVV10", "before_relaxation": {"source": "a measured one from the Crystallography Open Database", "space_group": "P-1", "cell": {"a": 7.759, "b": 8.543, "c": 11.047, "alpha": 103.55, "beta": 95.53, "gamma": 94.6}, "sites": [["C", "2i", 0.0028, 0.4671, 0.2636], ["C", "2i", 0.0421, 0.63, 0.3246], ["C", "2i", 0.0619, 0.1734, 0.2419], ["C", "2i", 0.091, 0.3499, 0.3048], ["C", "2i", 0.1694, 0.6795, 0.4276], ["C", "2i", 0.1869, 0.3661, 0.9869], ["C", "2i", 0.2091, 0.8561, 0.4939], ["C", "2i", 0.2204, 0.399, 0.407], ["C", "2i", 0.2578, 0.5614, 0.4672], ["C", "2i", 0.2627, 0.0913, 0.965], ["C", "2i", 0.2963, 0.2663, 0.0235], ["C", "2i", 0.3369, 0.6008, 0.1192], ["C", "2i", 0.3436, 0.7679, 0.1611], ["C", "2i", 0.4005, 0.2387, 0.6988], ["C", "2i", 0.4093, 0.4048, 0.7413], ["C", "2i", 0.449, 0.3343, 0.1151], ["C", "2i", 0.4585, 0.5112, 0.1651], ["C", "2i", 0.4761, 0.8487, 0.2516], ["H", "2i", 0.0188, 0.2913, 0.7046], ["H", "2i", 0.0846, 0.5643, 0.8065], ["H", "2i", 0.0911, 0.3175, 0.9258], ["H", "2i", 0.1295, 0.8846, 0.5574], ["H", "2i", 0.1689, 0.8122, 0.8461], ["H", "2i", 0.1942, 0.9223, 0.4329], ["H", "2i", 0.2583, 0.8255, 0.128], ["H", "2i", 0.2831, 0.3207, 0.4353], ["H", "2i", 0.3102, 0.1829, 0.6356], ["H", "2i", 0.3254, 0.4625, 0.7069], ["H", "2i", 0.3294, 0.8764, 0.5346], ["H", "2i", 0.344, 0.0186, 0.9799], ["H", "2i", 0.3456, 0.593, 0.5369], ["H", "2i", 0.4841, 0.9632, 0.2805], ["O", "2i", 0.1693, 0.0814, 0.2591], ["O", "2i", 0.2011, 0.5282, 0.0291], ["O", "2i", 0.4403, 0.7486, 0.8523], ["N", "2i", 0.0919, 0.8792, 0.8349], ["N", "2i", 0.1201, 0.0414, 0.8936]]}}, "measured": ["Measured at 100 K: a = 7.759 Å, b = 8.543 Å, c = 11.047 Å, α = 103.55°, β = 95.53° and γ = 94.60° (Ishikawa and Watanabe, Acta Crystallographica E, 2014; COD 2239351). The relaxed volume is 4.3% smaller. In the measured cell, the relaxed fractional coordinates put every atom but H within 0.07 Å of its measured place, and every H within 0.25 Å. A measured place of H is often rough, above all where it was found with X-rays, which hardly see H and put it too near the atom that it is bonded to."], "notes_on_the_results": {"notes": ["DFT reaches this structure both by itself and after a learned potential has taken the relaxation's first steps. No distortion of lower symmetry was looked for, except any that an order of spins or orbitals brings, so the crystal may be unstable against one.", "The strongest bonds, judged by their lengths, form separate C₁₈H₁₄O₃N₂ groups, and the shortest contact between those is H–O at 1.97 Å. Between atoms other than H it is O–N at 2.94 Å.", "No moments survive from a start with parallel spins.", "The band gap is indirect, from the zone-boundary point k = (0, 0.5, −0.5) to the zone-boundary point k = (0.5, 0, 0). The least direct gap lies at the zone-boundary point k = (0.5, 0, 0). Here k is in the reciprocal axes of the conventional cell."]}, "run_times": {"relaxation_and_ground_state": ["The learned potential PET-MAD, first guess at the structure, which DFT may not use (74 atoms): 46 s on 4 vCPUs (Intel Xeon).", "r²SCAN+rVV10 single point, 2 runs (74 atoms, 18 k-points, spin-polarised): 22 to 26 s each on 16 vCPUs (Intel Xeon).", "r²SCAN+rVV10 relaxation, 4 runs (74 atoms): from 11 s (18 k-points, 2 steps) to 66 s (18 k-points, 15 steps) on 16 vCPUs (Intel Xeon), summing to 2.4 min.", "r²SCAN+rVV10 single point with band energies, 2 runs (74 atoms, 18 k-points): 24 s (bands at 46 k-points) and 85 s (bands at 96 k-points) on 16 vCPUs (Intel Xeon).", "Together these used 84 vCPU-minutes."]}}